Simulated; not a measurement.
{"formula": "Ca3Al2Si4", "space_group": "C2/m", "property": "relaxed structure and formation energy", "method": {"name": "r²SCAN", "program": "dft", "known_error": "On alloys and other crystals with few anions or none in our tests, it missed measured formation enthalpies by 0.05 eV per atom and volumes by 1.5% on average. Its competing phases and elements may have used any of our builds. Put on one zero, their energies agreed within 0.13 meV per atom in nine of ten, but about one magnetic run in fifty ended in another state."}, "notes": ["A learned potential took the relaxation's first steps, and DFT finished it. No distortion of lower symmetry was looked for, except any that an order of spins or orbitals brings, so the crystal may be unstable against one.", "The hull is built from a list of measured and predicted phases of these elements, in the same method. Most of those were relaxed by a learned potential and then loosely by DFT, which in a few left the potential's cell as it was.", "The states at the Fermi level are averaged over about 0.1 eV.", "A label such as Ca1 counts that element's sites, in the structure's order.", "The formation energy is relative to fcc Ca, fcc Al and diamond Si.", "Our list of phases has no other structure of this formula, so none was compared."], "structure": {"cell": {"a": 12.04, "b": 4.01, "c": 8.476, "beta": 110.38}, "sites": [["Ca", "2a", 0, 0, 0], ["Ca", "4i", 0.3949, 0, 0.3114], ["Al", "4i", 0.2961, 0, 0.6499], ["Si", "4i", 0.0998, 0, 0.3919], ["Si", "4i", 0.2832, 0, 0.9447]], "relaxed_in": "r²SCAN", "before_relaxation": {"source": "a calculated one, made by putting other elements into a structure from the Materials Project or the Crystallography Open Database and relaxing it with the learned potential PET-OMat", "space_group": "C2/m", "cell": {"a": 12.048, "b": 4.009, "c": 8.516, "beta": 110.34}, "sites": [["Ca", "2a", 0, 0, 0], ["Ca", "4i", 0.3931, 0, 0.3106], ["Al", "4i", 0.2989, 0, 0.6513], ["Si", "4i", 0.0977, 0, 0.3967], ["Si", "4i", 0.2825, 0, 0.9448]]}}, "values": {"formation_energy_eV_per_atom": -0.442, "energy_above_hull_meV_per_atom": 27, "cohesive_energy_eV_per_atom": 4.01, "band_gap_eV": 0.0, "states_at_fermi_level_per_eV_per_atom": 0.06, "unenhanced_sommerfeld_coefficient_mJ_per_K2_per_mol_of_atoms": 0.14, "density_g_per_cm3": 2.48, "volume_Å3_per_atom": 21.31, "magnetic_order": "none", "dimensions_of_bonding": 3, "is_polar": false, "nearest_neighbours_Å": {"Al–Si": 2.45, "Si–Si": 2.46, "Ca–Si": 2.93}, "neighbours": {"Ca1": "8 Si (2 at 3.11, 4 at 3.19 and 2 at 3.60 Å)", "Ca2": "7 Si at 2.93 to 3.20 Å, 3 Al (2 at 3.15 and 1 at 3.47 Å) and 1 Ca at 3.32 Å", "Al": "4 Si (2 at 2.45, 1 at 2.56 and 1 at 2.60 Å), 2 Al at 3.12 Å and 3 Ca (2 at 3.15 and 1 at 3.47 Å)", "Si1": "3 Al (2 at 2.45 and 1 at 2.60 Å) and 5 Ca (2 at 3.07, 1 at 3.11 and 2 at 3.20 Å)", "Si2": "2 Si at 2.46 Å, 1 Al at 2.56 Å and 6 Ca (5 at 2.93 to 3.19 and 1 at 3.60 Å)"}, "lowest_mixture_of_other_formulas": [{"formula": "CaAl2Si2", "space_group": "P-3m1", "share_of_atoms": 0.556, "formation_energy_eV_per_atom": -0.356, "structure_is_from": "the Materials Project"}, {"formula": "CaSi", "space_group": "Cmcm", "share_of_atoms": 0.444, "formation_energy_eV_per_atom": -0.609, "structure_is_from": "the Materials Project"}], "energy_above_that_mixture_meV_per_atom": 27}, "notes_on_the_results": {"notes": ["The relaxed crystal is itself among the listed phases, one from Alexandria.", "No moments survive from a start with parallel spins.", "It has no gap, as the valence and conduction bands overlap, by at least 0.25 eV."]}, "run_times": {"relaxation_and_ground_state": ["The learned potential PET-MAD, first guess at the structure, which DFT may not use (9 atoms): 12 s on 4 vCPUs (Intel Xeon).", "r²SCAN single point, 4 runs (9 atoms): from 5 s (72 k-points, light settings) to 11 s (225 k-points) on 4 vCPUs (AMD EPYC), summing to 35 s.", "r²SCAN relaxation, 2 runs (9 atoms): 6 s (120 k-points, 6 steps) and 7 s (225 k-points, 3 steps) on 16 vCPUs (AMD EPYC).", "r²SCAN single point with band energies (9 atoms, 120 k-points, bands at 238 k-points): 7 s on 16 vCPUs (AMD EPYC).", "r²SCAN single point with band energies, 2 runs (9 atoms, 120 k-points, bands at 26 k-points): 10 to 11 s each on 4 vCPUs (AMD EPYC).", "Together these used 9.9 vCPU-minutes."]}}